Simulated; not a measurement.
{"formula": "Pt4B3", "space_group": "C2/c", "property": "surface energy and work function", "of": {"face": "(0 0 1)", "termination": "half a plane of B, with Pt at 0.26 Å beneath it as cut"}, "method": {"name": "r²SCAN on a slab", "program": "dft", "known_error": "In our r²SCAN tests, work functions were 0.2 eV too low on average and up to 0.7 (37 faces of 16 crystals), and five elements' mean surface energies within 21% of measurement; compounds' are untested."}, "notes": ["The surface stress is rough: in our test on one face of a metal, it went from 0.8 to 1.9 N/m with the mesh and the thickness.", "The cut leaves half of one plane on each side, and a face that ends in a whole plane can have very different values.", "The cut breaks 19.1 Pt–B (2.12 to 2.23 Å) and 19.1 Pt–Pt (2.83 to 3.02 Å) bonds per nm², for the two new faces together.", "The slab is bare and stoichiometric. A learned potential (PET-OMat) chose its cut and starting positions, from which r²SCAN relaxed it. A reconstruction may have been missed, and no other thickness was tried.", "The values leave out spin–orbit coupling."], "caution": "Some of these results are doubtful; see the notes after them.", "structure": {"cell": {"a": 9.61, "b": 5.443, "c": 6.741, "beta": 90.7}, "sites": [["Pt", "8f", 0.0223, 0.2488, 0.0342], ["Pt", "8f", 0.221, 0.3937, 0.711], ["B", "4e", 0, 0.5571, 0.25], ["B", "8f", 0.1622, 0.048, 0.5517]], "relaxed_in": "r²SCAN", "starting_structure": "a calculated one from the Open Quantum Materials Database", "slab": {"atoms": 56, "thickness_A": 13.5, "surface_cell": {"a": 5.44, "b": 9.61, "gamma": 90.0}}}, "values": {"surface_energy_J_per_m2": 1.45, "work_function_eV": 4.57, "tensile_surface_stress_averaged_over_directions_N_per_m": -0.1, "outer_atoms_move_out_from_slab_middle_A": {"B": -0.64}}, "ground_state": {"method": "r²SCAN", "program": "dft", "energy_above_hull_meV_per_atom": 63, "magnetic_order": "none"}, "notes_on_the_results": {"notes": ["Relaxing moves B atoms by up to 1.1 Å, so the values are of a face that has rearranged, and may no longer end as it was cut.", "Another cut of this face gives 1.55 J/m², as the mean of its two sides."]}, "run_times": {"this_property": ["The learned potential PET-OMat, first guess at the structure, which DFT may not use (14 atoms): 12 s on 4 vCPUs (AMD EPYC).", "The learned potential PET-OMat, screening and relaxations of candidate slabs, 4 runs (at most 112 atoms): from 61 s (1 face) to 11 min (12 faces) on 16 vCPUs, summing to 16 min.", "r²SCAN relaxation in a fixed cell (42 atoms, 42 k-points, cell with vacuum, 8 steps): 8 s on one H100 GPU.", "r²SCAN relaxation in a fixed cell, 4 runs (cell with vacuum): from 56 s (56 atoms, 28 k-points, 7 steps) to 1.8 min (42 atoms, 42 k-points, 7 steps) on 16 vCPUs, summing to 5.5 min.", "r²SCAN single point, 8 runs: from 26 s (14 atoms, 10×10×10 k-mesh) to 2.5 min (42 atoms, 90 k-points, cell with vacuum) on 16 vCPUs, summing to 11 min.", "r²SCAN single point (14 atoms, 1,260 k-points): 4.4 min on 4 vCPUs (Intel Xeon Platinum 8124M).", "Together these used 9.0 vCPU-hours and 8 s of an H100.", "These runs were for 5 cuts of its faces together."]}}